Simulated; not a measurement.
{"formula": "Sr5Co2F16", "space_group": "Ccce", "property": "magnetic ground state among collinear orders", "method": {"name": "r²SCAN+U (U = 2.3 eV on Co)", "program": "dft", "known_error": "On oxides and halides with a U in our tests, it told rightly whether a magnet has a net moment or is an antiferromagnet in 158 of 184, missed measured ordered moments by 0.3 μB on average, and gave an order to 10 of 11 that really have none. Its competing phases and elements may have used any of our builds. Put on one zero, their energies agreed within 0.13 meV per atom in nine of ten, but about one magnetic run in fifty ended in another state."}, "notes": ["The moments are spins alone, and a site's is that within a sphere whose radius is about 0.4 of its atom's shortest bond.", "A label such as F1 counts that element's sites, in the structure's order.", "In our tests on five chlorides and bromides, the gap in r²SCAN with a U was up to 1.5 eV too narrow. We have tested no fluoride, whose gap may be several eV too narrow."], "caution": "Some of these results are doubtful; see the notes after them.", "values": {"magnetic_order": "antiferromagnetic", "kind_of_order_is_decided_in_this_method": true, "net_moment_μB_per_formula_unit": 0.0, "site_moments_μB": {"Co": [3.15, -3.15], "F1": [0.08, -0.08], "F2": [0.11, -0.11], "F3": [0.11, -0.11]}, "list_of_orders": [{"order": "spins opposed in all of the Co–Co pairs at 5.03 Å, all at 5.35 Å and none at 7.16 Å", "energy_meV_per_magnetic_atom": -0.7}, {"order": "the ground state's order (spins opposed in all of the Co–Co pairs at 5.03 Å, all at 5.35 Å and half at 7.16 Å)", "energy_meV_per_magnetic_atom": -0.6}, {"order": "spins opposed in none of the Co–Co pairs at 5.03 Å, all at 5.35 Å and half at 7.16 Å", "energy_meV_per_magnetic_atom": -0.5}, {"order": "spins opposed in none of the Co–Co pairs at 5.03 Å, none at 5.35 Å and half at 7.16 Å", "energy_meV_per_magnetic_atom": -0.3}, {"order": "parallel spins", "energy_meV_per_magnetic_atom": 0}]}, "structure": {"origin_choice": 2, "cell": {"a": 7.517, "b": 12.644, "c": 14.317}, "sites": [["Sr", "4a", 0, 0.25, 0.25], ["Sr", "8g", 0, 0.25, 0.5341], ["Sr", "8h", 0.25, 0, 0.1167], ["Co", "8h", 0.25, 0, 0.3668], ["F", "16i", 0.0391, 0.0893, 0.869], ["F", "16i", 0.1413, 0.0813, 0.463], ["F", "16i", 0.1684, 0.0869, 0.2691], ["F", "16i", 0.1874, 0.1983, 0.1008]], "relaxed_in": "r²SCAN+U (U = 2.3 eV on Co)", "starting_structure": "a guess, made by putting other elements into another crystal's structure, and relaxing or resizing it with learned potentials"}, "ground_state": {"method": "r²SCAN+U", "program": "dft", "energy_above_hull_meV_per_atom": 2}, "notes_on_the_results": {"notes": ["By their coarse meshes of k-points, the list's energies can be several meV off.", "The lowest orders that were compared lie within 1 meV per magnetic atom of each other, so in this method the crystal would order only below about 10 K, if at all, unless other pairs of spins couple more strongly.", "Spins are opposed in all of the Co–Co pairs at 5.03 Å and in all at 5.35 Å. The spins form alternating (001) layers, 3.3 to 3.8 Å apart.", "This is the lowest state found from 12 collinear starts. The list's distances and energies, per Co, are from rougher runs with fewer k-points, on one structure close to the final one. With the two compared states relaxed and with the full k-points, this state lies 0.6 meV per Co below parallel spins. The order that is lowest in the list has no final run to set against this one, so the pattern of the opposed spins is in doubt. The list leaves out further states, from −0.1 up.", "The electrons with a U may settle in several states, and this is the lowest that a search found in this cell."]}}